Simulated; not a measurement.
{"formula": "Ti16C5N3", "space_group": "Cm", "property": "electric field gradients and quadrupole couplings", "method": {"name": "r²SCAN", "program": "dft", "known_error": "In our tests on 74 crystals, 83 quadrupole couplings of various elements lay typically 10% from the measured ones, and within 25% four times in five, though small ones can be far off."}, "notes": ["The gradients are for atoms at rest. Vzz is the tensor's principal value of largest size. A coupling is the size of eQVzz/h, for the isotope's tabulated quadrupole moment Q (Stone, IAEA, INDC(NDS)-0833, 2021). A site's number counts its element's sites in the structure's order."], "caution": "Some of these results are doubtful; see the notes after them.", "values": {"sites": {"Ti1": {"Vzz_1e21_V_per_m2": 1.45, "asymmetry": 0.42, "isotope": "49Ti", "quadrupole_coupling_size_MHz": 8.68, "highest_NQR_line_MHz": 1.83}, "Ti2": {"Vzz_1e21_V_per_m2": -1.51, "asymmetry": 0.7, "isotope": "49Ti", "quadrupole_coupling_size_MHz": 9.03, "highest_NQR_line_MHz": 1.83}, "Ti3": {"Vzz_1e21_V_per_m2": -6.3, "asymmetry": 0.57, "isotope": "49Ti", "quadrupole_coupling_size_MHz": 37.6, "highest_NQR_line_MHz": 7.79}, "Ti4": {"Vzz_1e21_V_per_m2": 1.59, "asymmetry": 0.21, "isotope": "49Ti", "quadrupole_coupling_size_MHz": 9.5, "highest_NQR_line_MHz": 2.03}, "Ti5": {"Vzz_1e21_V_per_m2": -0.87, "asymmetry": 0.1, "isotope": "49Ti", "quadrupole_coupling_size_MHz": 5.18, "highest_NQR_line_MHz": 1.11}, "Ti6": {"Vzz_1e21_V_per_m2": -1.97, "asymmetry": 0.37, "isotope": "49Ti", "quadrupole_coupling_size_MHz": 11.8, "highest_NQR_line_MHz": 2.49}, "Ti7": {"Vzz_1e21_V_per_m2": -1.44, "asymmetry": 0.67, "isotope": "49Ti", "quadrupole_coupling_size_MHz": 8.58, "highest_NQR_line_MHz": 1.75}, "Ti8": {"Vzz_1e21_V_per_m2": 6.4, "asymmetry": 0.98, "isotope": "49Ti", "quadrupole_coupling_size_MHz": 38.2, "highest_NQR_line_MHz": 7.35}, "Ti9": {"Vzz_1e21_V_per_m2": -6.63, "asymmetry": 0.72, "isotope": "49Ti", "quadrupole_coupling_size_MHz": 39.6, "highest_NQR_line_MHz": 8.02}, "Ti10": {"Vzz_1e21_V_per_m2": 1.65, "asymmetry": 0.79, "isotope": "49Ti", "quadrupole_coupling_size_MHz": 9.88, "highest_NQR_line_MHz": 1.98}, "Ti11": {"Vzz_1e21_V_per_m2": 1.81, "asymmetry": 0.66, "isotope": "49Ti", "quadrupole_coupling_size_MHz": 10.8, "highest_NQR_line_MHz": 2.21}, "Ti12": {"Vzz_1e21_V_per_m2": -6.42, "asymmetry": 0.81, "isotope": "49Ti", "quadrupole_coupling_size_MHz": 38.3, "highest_NQR_line_MHz": 7.63}, "C1": {"Vzz_1e21_V_per_m2": -0.38, "asymmetry": 0.09}, "C2": {"Vzz_1e21_V_per_m2": -0.37, "asymmetry": 0.08}, "C3": {"Vzz_1e21_V_per_m2": -0.76, "asymmetry": 0.49}, "C4": {"Vzz_1e21_V_per_m2": -0.75, "asymmetry": 0.56}, "N1": {"Vzz_1e21_V_per_m2": -1.01, "asymmetry": 0.53, "Vzz_axis": "along a", "isotope": "14N", "quadrupole_coupling_size_MHz": 0.5, "highest_NQR_line_MHz": 0.441}, "N2": {"Vzz_1e21_V_per_m2": -0.92, "asymmetry": 0.71, "Vzz_axis": "at 36° to its shortest bond (to Ti)", "isotope": "14N", "quadrupole_coupling_size_MHz": 0.455, "highest_NQR_line_MHz": 0.423}}}, "structure": {"cell": {"a": 10.431, "b": 6.018, "c": 9.84, "beta": 90.16}, "sites": [["Ti", "2a", 0, 0, 0], ["Ti", "2a", -0.0002, 0, 0.4978], ["Ti", "2a", 0.1615, 0, 0.2655], ["Ti", "2a", 0.3297, 0, 0.7732], ["Ti", "2a", 0.4913, 0, 0.0161], ["Ti", "2a", 0.5044, 0, 0.5119], ["Ti", "2a", 0.6624, 0, 0.2742], ["Ti", "2a", 0.8368, 0, 0.7599], ["Ti", "4b", 0.081, 0.2429, 0.7637], ["Ti", "4b", 0.2436, 0.2589, 0.5139], ["Ti", "4b", 0.2509, 0.2399, 0.0131], ["Ti", "4b", 0.4177, 0.254, 0.2626], ["C", "2a", 0.3285, 0, 0.1442], ["C", "2a", 0.6624, 0, 0.643], ["C", "2a", 0.8309, 0, 0.3875], ["C", "4b", 0.415, 0.2493, 0.8873], ["N", "2a", 0.1654, 0, 0.8873], ["N", "4b", 0.0815, 0.2503, 0.3872]], "relaxed_in": "r²SCAN", "starting_structure": "a calculated one from the Alexandria database"}, "ground_state": {"method": "r²SCAN", "program": "dft", "energy_above_hull_meV_per_atom": 34, "magnetic_order": "none"}, "notes_on_the_results": {"notes": ["By Löwdin's projections, N1's p orbital along the axis of Vzz holds 1.43 electrons, and the two across it 1.42 each on average; N2's p orbital along the axis of Vzz holds 1.43 electrons, and the two across it 1.42 each on average. These counts move charge from anions to cations, so they compare only between sites with like neighbours, and to about 0.03 electron. In our tests an imbalance of under 0.2 electron followed the gradient poorly.", "At Ti1, Ti2, Ti3, Ti4, Ti5, Ti6, Ti7, Ti8, Ti9, Ti10, Ti11, Ti12, C1, C2, C3 and C4, a coarser mesh of k-points may change the gradient by up to a quarter, or by 0.04 × 10²¹ V/m² where it is small.", "Where the asymmetry is near 1, Vzz's sign and axis say little."]}, "run_times": {"this_property": ["r²SCAN single point with electric field gradients, 2 runs (24 atoms): 55 s (320 k-points) and 66 s (648 k-points) on 16 vCPUs (AMD EPYC).", "r²SCAN single point (24 atoms, 320 k-points): 53 s on 16 vCPUs (AMD EPYC).", "Together these used 46 vCPU-minutes."]}}